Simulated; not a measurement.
{"material": "amorphous Sn₀.₆Al₀.₄O₁.₈ on 4H-SiC", "family": "amorphous insulators on GaN and silicon carbide", "design": {"channel": "4H-SiC", "host": "Sn", "guest": "Al", "share": 0.4, "nitrogen": 0}, "what": "one periodic stack of amorphous Sn₀.₆Al₀.₄O₁.₈ and 4H-SiC(0001), with two interfaces", "formula": "Al16Sn24C120H24O84Si120", "method": "Quenched from the melt with the learned potential PET-MAD, and partly relaxed in r²SCAN with the channel's inner planes held. The barriers use this stack's line-up, HSE06 edges for the channel, and dielectric-dependent PBE0 edges for the vibrating glass. The channel is two mirrored halves, whose backs are capped with hydrogen and face each other across a gap.", "check_against_measurements": {"summary": "Barriers for holes were compared with 18 photoemission values from three groups, mostly of simple oxides on GaN. A change of insulator within one group's values was 0.63 eV off, against 1.03 eV for predicting no change, but among the metal oxides alone it was hardly better than predicting no change. Barriers for electrons failed the same check (1.6 eV off, no better than no change), and oxynitrides, the interface's own dipole and the other properties are unchecked.", "properties": {"barrier for holes": {"bar": "missed, with an error in a change of 0.63 eV, where 0.5 was allowed and predicting no change gives 1.03", "least_change_taken_as_resolved": "0.65 eV"}}, "failed": {"barrier for electrons": "an error in a change of 1.63 eV, against a bar of 0.50 and 1.60 for predicting no change"}}, "known_limit": "Against 12 measured cases on GaN and SiC, ten of this method's conduction edges were within about 0.8 eV, as often high as low. MgO's was about 3 eV too low, and that of an oxide of Al and Ti 1.5 eV too high. So a change in the barrier for electrons between insulators was no better than predicting none.", "caveats": ["By our own rule, a cell is partly crystallised if its cations' strongest Bragg peak is over half a perfect crystal's. Glassy ones have 0.15 to 0.4 of it, and some lie between.", "The hybrid's gaps of these glasses can miss those of real films by about 2 eV either way. Silica's is 9.9 eV against a measured 8.9 (Afanas'ev and Stesmans, 2000), and MgO's barriers on GaN are 2.3 eV for holes and 0.1 for electrons, against a measured 1.2 and 2.8 (Supardan and colleagues, 2019)."], "quench_ps": 13.8, "partly_crystallised": false, "strongest_bragg_peak_of_the_cations": 0.325, "barriers_ev": {"electrons": -1.494, "holes": 2.319}, "r2scan_gap_at_one_k_point_ev": 1.414, "largest_force_left_ev_angstrom": 0.103, "structure_from_learned_potential": {"lattice_angstrom": [[9.228, 5.328, 0.0], [-9.228, 5.328, 0.0], [0.0, 0.0, 45.335]], "sites_fractional": [["Si", 0.0054, 0.5044, 0.6081], ["Si", 0.1635, 0.833, 0.6068], ["Si", 0.001, 0.0029, 0.6025], ["Si", 0.1746, 0.3319, 0.6047], ["Si", 0.3354, 0.6651, 0.603], ["Si", 0.3339, 0.1643, 0.6044], ["Si", 0.5063, 0.5041, 0.6022], ["Si", 0.6642, 0.8325, 0.6044], ["Si", 0.5005, 0.9974, 0.6045], ["Si", 0.6638, 0.3319, 0.6072], ["Si", 0.8352, 0.6753, 0.6048], ["Si", 0.8335, 0.1673, 0.6052], ["C", 0.1678, 0.6686, 0.5918], ["C", 0.3327, 0.9968, 0.5915], ["C", 0.1696, 0.1674, 0.5894], ["C", 0.3355, 0.4996, 0.5896], ["C", 0.4997, 0.8328, 0.5897], ["C", 0.5015, 0.3332, 0.5909], ["C", 0.6695, 0.6703, 0.5891], ["C", 0.8312, 0.0002, 0.5905], ["C", 0.6664, 0.1682, 0.5914], ["C", 0.8342, 0.5014, 0.5937], ["C", 0.0027, 0.8355, 0.5901], ["C", 0.0047, 0.3356, 0.5929], ["Si", 0.1663, 0.6672, 0.5497], ["Si", 0.3326, 0.9987, 0.5495], ["Si", 0.1673, 0.1671, 0.5486], ["Si", 0.3333, 0.4996, 0.5485], ["Si", 0.5, 0.8334, 0.5486], ["Si", 0.5006, 0.333, 0.5492], ["Si", 0.6675, 0.6677, 0.5484], ["Si", 0.8324, 0.9999, 0.5491], ["Si", 0.6664, 0.1673, 0.5495], ["Si", 0.8333, 0.4999, 0.5504], ["Si", 0.0007, 0.8335, 0.549], ["Si", 0.001, 0.3341, 0.5501], ["C", 0.1667, 0.5, 0.5352], ["C", 0.3333, 0.8333, 0.5352], ["C", 0.1667, 1.0, 0.5352], ["C", 0.3333, 0.3333, 0.5352], ["C", 0.5, 0.6667, 0.5352], ["C", 0.5, 0.1667, 0.5352], ["C", 0.6667, 0.5, 0.5352], ["C", 0.8333, 0.8333, 0.5352], ["C", 0.6667, 1.0, 0.5352], ["C", 0.8333, 0.3333, 0.5352], ["C", 0.0, 0.6667, 0.5352], ["C", 0.0, 0.1667, 0.5352], ["Si", 0.1667, 0.5, 0.4934], ["Si", 0.3333, 0.8333, 0.4934], ["Si", 0.1667, 1.0, 0.4934], ["Si", 0.3333, 0.3333, 0.4934], ["Si", 0.5, 0.6667, 0.4934], ["Si", 0.5, 0.1667, 0.4934], ["Si", 0.6667, 0.5, 0.4934], ["Si", 0.8333, 0.8333, 0.4934], ["Si", 0.6667, 1.0, 0.4934], ["Si", 0.8333, 0.3333, 0.4934], ["Si", 0.0, 0.6667, 0.4934], ["Si", 0.0, 0.1667, 0.4934], ["C", 0.1667, 0.6667, 0.4795], ["C", 0.3333, 0.0, 0.4795], ["C", 0.1667, 0.1667, 0.4795], ["C", 0.3333, 0.5, 0.4795], ["C", 0.5, 0.8333, 0.4795], ["C", 0.5, 0.3333, 0.4795], ["C", 0.6667, 0.6667, 0.4795], ["C", 0.8333, 0.0, 0.4795], ["C", 0.6667, 0.1667, 0.4795], ["C", 0.8333, 0.5, 0.4795], ["C", 0.0, 0.8333, 0.4795], ["C", 0.0, 0.3333, 0.4795], ["Si", 0.1667, 0.6667, 0.4379], ["Si", 0.3333, 0.0, 0.4379], ["Si", 0.1667, 0.1667, 0.4379], ["Si", 0.3333, 0.5, 0.4379], ["Si", 0.5, 0.8333, 0.4379], ["Si", 0.5, 0.3333, 0.4379], ["Si", 0.6667, 0.6667, 0.4379], ["Si", 0.8333, 0.0, 0.4379], ["Si", 0.6667, 0.1667, 0.4379], ["Si", 0.8333, 0.5, 0.4379], ["Si", 0.0, 0.8333, 0.4379], ["Si", 0.0, 0.3333, 0.4379], ["C", 1.0, 0.5, 0.4241], ["C", 0.1667, 0.8333, 0.4241], ["C", 0.0, 0.0, 0.4241], ["C", 0.1667, 0.3333, 0.4241], ["C", 0.3333, 0.6667, 0.4241], ["C", 0.3333, 0.1667, 0.4241], ["C", 0.5, 0.5, 0.4241], ["C", 0.6667, 0.8333, 0.4241], ["C", 0.5, 1.0, 0.4241], ["C", 0.6667, 0.3333, 0.4241], ["C", 0.8333, 0.6667, 0.4241], ["C", 0.8333, 0.1667, 0.4241], ["Si", 1.0, 0.5, 0.3823], ["Si", 0.1667, 0.8333, 0.3823], ["Si", 0.0, 0.0, 0.3823], ["Si", 0.1667, 0.3333, 0.3823], ["Si", 0.3333, 0.6667, 0.3823], ["Si", 0.3333, 0.1667, 0.3823], ["Si", 0.5, 0.5, 0.3823], ["Si", 0.6667, 0.8333, 0.3823], ["Si", 0.5, 1.0, 0.3823], ["Si", 0.6667, 0.3333, 0.3823], ["Si", 0.8333, 0.6667, 0.3823], ["Si", 0.8333, 0.1667, 0.3823], ["C", 0.1667, 0.6667, 0.3684], ["C", 0.3333, 0.0, 0.3684], ["C", 0.1667, 0.1667, 0.3684], ["C", 0.3333, 0.5, 0.3684], ["C", 0.5, 0.8333, 0.3684], ["C", 0.5, 0.3333, 0.3684], ["C", 0.6667, 0.6667, 0.3684], ["C", 0.8333, 0.0, 0.3684], ["C", 0.6667, 0.1667, 0.3684], ["C", 0.8333, 0.5, 0.3684], ["C", 0.0, 0.8333, 0.3684], ["C", 0.0, 0.3333, 0.3684], ["H", 0.1667, 0.6667, 0.3448], ["H", 0.3333, 0.0, 0.3448], ["H", 0.1667, 0.1667, 0.3448], ["H", 0.3333, 0.5, 0.3448], ["H", 0.5, 0.8333, 0.3448], ["H", 0.5, 0.3333, 0.3448], ["H", 0.6667, 0.6667, 0.3448], ["H", 0.8333, 0.0, 0.3448], ["H", 0.6667, 0.1667, 0.3448], ["H", 0.8333, 0.5, 0.3448], ["H", 0.0, 0.8333, 0.3448], ["H", 0.0, 0.3333, 0.3448], ["Si", 0.9966, 0.5056, 0.001], ["Si", 0.1629, 0.8388, 0.9999], ["Si", 0.0016, 0.0089, 0.9981], ["Si", 0.1629, 0.3351, 0.9993], ["Si", 0.3291, 0.6704, 1.0], ["Si", 0.3356, 0.172, 0.0014], ["Si", 0.5035, 0.5038, 0.9985], ["Si", 0.6634, 0.8358, 0.0005], ["Si", 0.4916, 0.9971, 0.9985], ["Si", 0.6663, 0.3385, 0.0002], ["Si", 0.8317, 0.6773, 0.0002], ["Si", 0.8242, 0.1621, 0.9981], ["C", 0.1643, 0.671, 0.0144], ["C", 0.3304, 0.0021, 0.0141], ["C", 0.1666, 0.1717, 0.0137], ["C", 0.3326, 0.5023, 0.012], ["C", 0.4963, 0.8345, 0.0139], ["C", 0.501, 0.3388, 0.0144], ["C", 0.6637, 0.6694, 0.0141], ["C", 0.8323, 0.0018, 0.0134], ["C", 0.6611, 0.1669, 0.0128], ["C", 0.8315, 0.5071, 0.0139], ["C", 0.9986, 0.8404, 0.0136], ["C", 0.9947, 0.3338, 0.0127], ["Si", 0.1665, 0.6677, 0.0556], ["Si", 0.333, 0.0001, 0.0554], ["Si", 0.1662, 0.1673, 0.0553], ["Si", 0.3335, 0.5003, 0.0547], ["Si", 0.4993, 0.8337, 0.0553], ["Si", 0.5004, 0.3345, 0.0556], ["Si", 0.666, 0.6668, 0.0555], ["Si", 0.8335, 0.0004, 0.055], ["Si", 0.6656, 0.1663, 0.0548], ["Si", 0.833, 0.5014, 0.0555], ["Si", 0.9998, 0.8349, 0.0552], ["Si", 0.9988, 0.3328, 0.0549], ["C", 0.1667, 0.5, 0.0693], ["C", 0.3333, 0.8333, 0.0693], ["C", 0.1667, 1.0, 0.0693], ["C", 0.3333, 0.3333, 0.0693], ["C", 0.5, 0.6667, 0.0693], ["C", 0.5, 0.1667, 0.0693], ["C", 0.6667, 0.5, 0.0693], ["C", 0.8333, 0.8333, 0.0693], ["C", 0.6667, 1.0, 0.0693], ["C", 0.8333, 0.3333, 0.0693], ["C", 0.0, 0.6667, 0.0693], ["C", 0.0, 0.1667, 0.0693], ["Si", 0.1667, 0.5, 0.1111], ["Si", 0.3333, 0.8333, 0.1111], ["Si", 0.1667, 1.0, 0.1111], ["Si", 0.3333, 0.3333, 0.1111], ["Si", 0.5, 0.6667, 0.1111], ["Si", 0.5, 0.1667, 0.1111], ["Si", 0.6667, 0.5, 0.1111], ["Si", 0.8333, 0.8333, 0.1111], ["Si", 0.6667, 1.0, 0.1111], ["Si", 0.8333, 0.3333, 0.1111], ["Si", 0.0, 0.6667, 0.1111], ["Si", 0.0, 0.1667, 0.1111], ["C", 0.1667, 0.6667, 0.125], ["C", 0.3333, 0.0, 0.125], ["C", 0.1667, 0.1667, 0.125], ["C", 0.3333, 0.5, 0.125], ["C", 0.5, 0.8333, 0.125], ["C", 0.5, 0.3333, 0.125], ["C", 0.6667, 0.6667, 0.125], ["C", 0.8333, 0.0, 0.125], ["C", 0.6667, 0.1667, 0.125], ["C", 0.8333, 0.5, 0.125], ["C", 0.0, 0.8333, 0.125], ["C", 0.0, 0.3333, 0.125], ["Si", 0.1667, 0.6667, 0.1666], ["Si", 0.3333, 0.0, 0.1666], ["Si", 0.1667, 0.1667, 0.1666], ["Si", 0.3333, 0.5, 0.1666], ["Si", 0.5, 0.8333, 0.1666], ["Si", 0.5, 0.3333, 0.1666], ["Si", 0.6667, 0.6667, 0.1666], ["Si", 0.8333, 0.0, 0.1666], ["Si", 0.6667, 0.1667, 0.1666], ["Si", 0.8333, 0.5, 0.1666], ["Si", 0.0, 0.8333, 0.1666], ["Si", 0.0, 0.3333, 0.1666], ["C", 1.0, 0.5, 0.1804], ["C", 0.1667, 0.8333, 0.1804], ["C", 0.0, 0.0, 0.1804], ["C", 0.1667, 0.3333, 0.1804], ["C", 0.3333, 0.6667, 0.1804], ["C", 0.3333, 0.1667, 0.1804], ["C", 0.5, 0.5, 0.1804], ["C", 0.6667, 0.8333, 0.1804], ["C", 0.5, 1.0, 0.1804], ["C", 0.6667, 0.3333, 0.1804], ["C", 0.8333, 0.6667, 0.1804], ["C", 0.8333, 0.1667, 0.1804], ["Si", 1.0, 0.5, 0.2222], ["Si", 0.1667, 0.8333, 0.2222], ["Si", 0.0, 0.0, 0.2222], ["Si", 0.1667, 0.3333, 0.2222], ["Si", 0.3333, 0.6667, 0.2222], ["Si", 0.3333, 0.1667, 0.2222], ["Si", 0.5, 0.5, 0.2222], ["Si", 0.6667, 0.8333, 0.2222], ["Si", 0.5, 1.0, 0.2222], ["Si", 0.6667, 0.3333, 0.2222], ["Si", 0.8333, 0.6667, 0.2222], ["Si", 0.8333, 0.1667, 0.2222], ["C", 0.1667, 0.6667, 0.2361], ["C", 0.3333, 0.0, 0.2361], ["C", 0.1667, 0.1667, 0.2361], ["C", 0.3333, 0.5, 0.2361], ["C", 0.5, 0.8333, 0.2361], ["C", 0.5, 0.3333, 0.2361], ["C", 0.6667, 0.6667, 0.2361], ["C", 0.8333, 0.0, 0.2361], ["C", 0.6667, 0.1667, 0.2361], ["C", 0.8333, 0.5, 0.2361], ["C", 0.0, 0.8333, 0.2361], ["C", 0.0, 0.3333, 0.2361], ["H", 0.1667, 0.6667, 0.2597], ["H", 0.3333, 0.0, 0.2597], ["H", 0.1667, 0.1667, 0.2597], ["H", 0.3333, 0.5, 0.2597], ["H", 0.5, 0.8333, 0.2597], ["H", 0.5, 0.3333, 0.2597], ["H", 0.6667, 0.6667, 0.2597], ["H", 0.8333, 0.0, 0.2597], ["H", 0.6667, 0.1667, 0.2597], ["H", 0.8333, 0.5, 0.2597], ["H", 0.0, 0.8333, 0.2597], ["H", 0.0, 0.3333, 0.2597], ["O", 0.8311, 0.7093, 0.6397], ["Sn", 0.0025, 0.8992, 0.6705], ["O", 0.3409, 0.1785, 0.9659], ["O", 0.5105, 0.3974, 0.8188], ["O", 0.8046, 0.1416, 0.9626], ["O", 0.8073, 0.5405, 0.8113], ["Al", 0.4808, 0.8104, 0.6635], ["O", 0.3355, 0.6272, 0.9105], ["O", 0.3041, 0.1609, 0.7879], ["O", 0.0126, 0.0324, 0.9623], ["Al", 0.2124, 0.0219, 0.8926], ["Sn", 0.6085, 0.8225, 0.7692], ["O", 0.3099, 0.6672, 0.9638], ["O", 0.6012, 0.8616, 0.8517], ["O", 0.77, 0.9605, 0.7969], ["Al", 0.1904, 0.2199, 0.7682], ["Al", 0.5819, 0.3659, 0.6783], ["O", 0.5088, 0.9819, 0.6405], ["Al", 0.7773, 0.3878, 0.9321], ["O", 0.7661, 0.6711, 0.862], ["Sn", 0.5573, 0.1112, 0.8807], ["O", 0.503, 0.6504, 0.682], ["O", 0.0361, 0.1547, 0.7919], ["O", 0.3473, 0.6549, 0.6393], ["O", 0.8628, 0.9417, 0.8589], ["O", 0.3243, 0.776, 0.6877], ["O", 0.2163, 0.3379, 0.6407], ["O", 0.1316, 0.0864, 0.6896], ["O", 0.2369, 0.4724, 0.6899], ["O", 0.0334, 0.523, 0.8021], ["Sn", 0.9699, 0.834, 0.8496], ["O", 0.2627, 0.3569, 0.843], ["O", 0.3328, 0.157, 0.6398], ["O", 0.8539, 0.6159, 0.7582], ["O", 0.794, 0.842, 0.7508], ["O", 0.9334, 0.1113, 0.9134], ["O", 0.6541, 0.8254, 0.9647], ["Sn", 0.3242, 0.2084, 0.832], ["O", 0.5008, 0.5845, 0.8603], ["Al", 0.9278, 0.9575, 0.7794], ["Al", 0.6762, 0.7694, 0.8717], ["O", 0.0885, 0.0287, 0.7533], ["O", 0.212, 0.3274, 0.7352], ["O", 0.4713, 0.9764, 0.9631], ["Al", 0.4475, 0.8815, 0.7202], ["O", 0.9292, 0.2964, 0.7531], ["Sn", 0.1391, 0.5043, 0.9364], ["O", 0.2437, 0.1716, 0.9151], ["O", 0.8028, 0.8211, 0.6891], ["O", 0.4067, 0.3564, 0.6834], ["Sn", 0.6798, 0.1388, 0.6695], ["Sn", 0.7791, 0.048, 0.8367], ["O", 0.7359, 0.3772, 0.8645], ["Al", 0.6698, 0.6192, 0.9343], ["Sn", 0.9985, 0.7373, 0.9338], ["Sn", 0.9172, 0.4735, 0.8408], ["O", 0.0403, 0.4085, 0.8643], ["O", 0.5431, 0.4704, 0.9081], ["Al", 0.4374, 0.8313, 0.8348], ["O", 0.6699, 0.3531, 0.9645], ["Al", 0.3598, 0.5045, 0.6589], ["O", 0.4474, 0.7188, 0.7375], ["O", 0.6297, 0.2937, 0.7651], ["Al", 0.2495, 0.212, 0.6653], ["Sn", 0.4543, 0.2903, 0.9325], ["O", 0.1568, 0.8462, 0.9639], ["Al", 0.9466, 0.2673, 0.8925], ["Sn", 0.1138, 0.6624, 0.6777], ["Sn", 0.7439, 0.9729, 0.933], ["Sn", 0.047, 0.3497, 0.7137], ["Sn", 0.2344, 0.9682, 0.761], ["O", 0.1747, 0.0282, 0.8538], ["O", 0.5836, 0.9481, 0.6908], ["O", 0.4728, 0.0077, 0.8424], ["O", 0.519, 0.5219, 0.6381], ["O", 0.3503, 0.9832, 0.902], ["O", 0.83, 0.7046, 0.964], ["O", 0.6074, 0.2463, 0.9158], ["O", 0.8376, 0.2043, 0.7026], ["O", 0.0103, 0.7573, 0.6986], ["O", 0.0218, 0.5176, 0.6439], ["Al", 0.0983, 0.1801, 0.9352], ["O", 0.7699, 0.1485, 0.8747], ["O", 0.9603, 0.8434, 0.8041], ["O", 0.9923, 0.5161, 0.9651], ["O", 0.4478, 0.2361, 0.8683], ["O", 0.8301, 0.169, 0.6409], ["O", 0.5789, 0.524, 0.738], ["O", 0.808, 0.5636, 0.9211], ["O", 0.646, 0.3135, 0.644], ["O", 0.642, 0.8167, 0.6405], ["O", 0.1393, 0.8235, 0.6434], ["O", 0.1461, 0.6884, 0.919], ["Sn", 0.0266, 0.3405, 0.7928], ["O", 0.2479, 0.4158, 0.7868], ["Sn", 0.405, 0.5548, 0.8151], ["O", 0.0194, 0.516, 0.709], ["Sn", 0.6547, 0.4821, 0.78], ["O", 0.854, 0.2486, 0.8198], ["O", 0.6997, 0.5486, 0.6859], ["O", 0.5853, 0.6316, 0.7901], ["O", 0.0384, 0.6954, 0.8425], ["O", 0.306, 0.6445, 0.8427], ["Sn", 0.3666, 0.8337, 0.9295], ["Al", 0.981, 0.6773, 0.7933], ["Al", 0.6753, 0.6821, 0.6629], ["O", 0.5697, 0.9506, 0.9103], ["O", 0.922, 0.3727, 0.9191], ["O", 0.0106, 0.0232, 0.6376], ["O", 0.6028, 0.9957, 0.7481], ["O", 0.1448, 0.3496, 0.9076], ["O", 0.5259, 0.5059, 0.9621], ["Sn", 0.6055, 0.4603, 0.8632], ["O", 0.6133, 0.2391, 0.6991], ["O", 0.1543, 0.3348, 0.9622], ["Sn", 0.4045, 0.5211, 0.7201], ["O", 0.0371, 0.8722, 0.8997], ["Sn", 0.8017, 0.6868, 0.722], ["Sn", 0.7124, 0.2098, 0.7387], ["Sn", 0.267, 0.498, 0.8748], ["O", 0.4507, 0.7725, 0.7991], ["O", 0.1588, 0.7854, 0.7797], ["O", 0.3586, 0.9783, 0.7299], ["O", 0.7008, 0.7756, 0.9116]]}, "structure_after_r2scan": {"lattice_angstrom": [[9.228, 5.328, 0.0], [-9.228, 5.328, 0.0], [0.0, 0.0, 45.335]], "sites_fractional": [["Si", 0.0061, 0.5026, 0.6079], ["Si", 0.1645, 0.8317, 0.6066], ["Si", 0.0012, 0.0012, 0.6026], ["Si", 0.1751, 0.33, 0.6046], ["Si", 0.3358, 0.6642, 0.6027], ["Si", 0.3347, 0.163, 0.6045], ["Si", 0.5069, 0.5016, 0.6022], ["Si", 0.6655, 0.8307, 0.6042], ["Si", 0.5017, 0.996, 0.6045], ["Si", 0.6649, 0.3298, 0.607], ["Si", 0.8359, 0.6729, 0.6046], ["Si", 0.8352, 0.1661, 0.605], ["C", 0.1685, 0.6672, 0.5918], ["C", 0.334, 0.9959, 0.5918], ["C", 0.1699, 0.1656, 0.5896], ["C", 0.3363, 0.4984, 0.5898], ["C", 0.5006, 0.8315, 0.5898], ["C", 0.5022, 0.3315, 0.591], ["C", 0.67, 0.6682, 0.5893], ["C", 0.832, 0.9989, 0.5906], ["C", 0.6676, 0.1665, 0.5915], ["C", 0.835, 0.4998, 0.5939], ["C", 0.0031, 0.8342, 0.5903], ["C", 0.0056, 0.3343, 0.5929], ["Si", 0.1665, 0.667, 0.5495], ["Si", 0.3328, 0.9986, 0.5495], ["Si", 0.1674, 0.1668, 0.5486], ["Si", 0.3334, 0.4993, 0.5485], ["Si", 0.5001, 0.8332, 0.5486], ["Si", 0.5007, 0.3328, 0.5491], ["Si", 0.6675, 0.6673, 0.5484], ["Si", 0.8324, 0.9995, 0.549], ["Si", 0.6666, 0.1669, 0.5495], ["Si", 0.8334, 0.4995, 0.5503], ["Si", 0.0008, 0.8333, 0.5489], ["Si", 0.0013, 0.3338, 0.55], ["C", 0.1667, 0.5, 0.5352], ["C", 0.3333, 0.8333, 0.5352], ["C", 0.1667, 1.0, 0.5352], ["C", 0.3333, 0.3333, 0.5352], ["C", 0.5, 0.6667, 0.5352], ["C", 0.5, 0.1667, 0.5352], ["C", 0.6667, 0.5, 0.5352], ["C", 0.8333, 0.8333, 0.5352], ["C", 0.6667, 1.0, 0.5352], ["C", 0.8333, 0.3333, 0.5352], ["C", 0.0, 0.6667, 0.5352], ["C", 0.0, 0.1667, 0.5352], ["Si", 0.1667, 0.5, 0.4934], ["Si", 0.3333, 0.8333, 0.4934], ["Si", 0.1667, 1.0, 0.4934], ["Si", 0.3333, 0.3333, 0.4934], ["Si", 0.5, 0.6667, 0.4934], ["Si", 0.5, 0.1667, 0.4934], ["Si", 0.6667, 0.5, 0.4934], ["Si", 0.8333, 0.8333, 0.4934], ["Si", 0.6667, 1.0, 0.4934], ["Si", 0.8333, 0.3333, 0.4934], ["Si", 0.0, 0.6667, 0.4934], ["Si", 0.0, 0.1667, 0.4934], ["C", 0.1667, 0.6667, 0.4795], ["C", 0.3333, 0.0, 0.4795], ["C", 0.1667, 0.1667, 0.4795], ["C", 0.3333, 0.5, 0.4795], ["C", 0.5, 0.8333, 0.4795], ["C", 0.5, 0.3333, 0.4795], ["C", 0.6667, 0.6667, 0.4795], ["C", 0.8333, 0.0, 0.4795], ["C", 0.6667, 0.1667, 0.4795], ["C", 0.8333, 0.5, 0.4795], ["C", 0.0, 0.8333, 0.4795], ["C", 0.0, 0.3333, 0.4795], ["Si", 0.1667, 0.6667, 0.4379], ["Si", 0.3333, 0.0, 0.4379], ["Si", 0.1667, 0.1667, 0.4379], ["Si", 0.3333, 0.5, 0.4379], ["Si", 0.5, 0.8333, 0.4379], ["Si", 0.5, 0.3333, 0.4379], ["Si", 0.6667, 0.6667, 0.4379], ["Si", 0.8333, 0.0, 0.4379], ["Si", 0.6667, 0.1667, 0.4379], ["Si", 0.8333, 0.5, 0.4379], ["Si", 0.0, 0.8333, 0.4379], ["Si", 0.0, 0.3333, 0.4379], ["C", 1.0, 0.5, 0.4241], ["C", 0.1667, 0.8333, 0.4241], ["C", 0.0, 0.0, 0.4241], ["C", 0.1667, 0.3333, 0.4241], ["C", 0.3333, 0.6667, 0.4241], ["C", 0.3333, 0.1667, 0.4241], ["C", 0.5, 0.5, 0.4241], ["C", 0.6667, 0.8333, 0.4241], ["C", 0.5, 1.0, 0.4241], ["C", 0.6667, 0.3333, 0.4241], ["C", 0.8333, 0.6667, 0.4241], ["C", 0.8333, 0.1667, 0.4241], ["Si", 1.0, 0.5, 0.3823], ["Si", 0.1667, 0.8333, 0.3823], ["Si", 0.0, 0.0, 0.3823], ["Si", 0.1667, 0.3333, 0.3823], ["Si", 0.3333, 0.6667, 0.3823], ["Si", 0.3333, 0.1667, 0.3823], ["Si", 0.5, 0.5, 0.3823], ["Si", 0.6667, 0.8333, 0.3823], ["Si", 0.5, 1.0, 0.3823], ["Si", 0.6667, 0.3333, 0.3823], ["Si", 0.8333, 0.6667, 0.3823], ["Si", 0.8333, 0.1667, 0.3823], ["C", 0.1667, 0.6667, 0.3684], ["C", 0.3333, 0.0, 0.3684], ["C", 0.1667, 0.1667, 0.3684], ["C", 0.3333, 0.5, 0.3684], ["C", 0.5, 0.8333, 0.3684], ["C", 0.5, 0.3333, 0.3684], ["C", 0.6667, 0.6667, 0.3684], ["C", 0.8333, 0.0, 0.3684], ["C", 0.6667, 0.1667, 0.3684], ["C", 0.8333, 0.5, 0.3684], ["C", 0.0, 0.8333, 0.3684], ["C", 0.0, 0.3333, 0.3684], ["H", 0.1667, 0.6667, 0.3448], ["H", 0.3333, 0.0, 0.3448], ["H", 0.1667, 0.1667, 0.3448], ["H", 0.3333, 0.5, 0.3448], ["H", 0.5, 0.8333, 0.3448], ["H", 0.5, 0.3333, 0.3448], ["H", 0.6667, 0.6667, 0.3448], ["H", 0.8333, 0.0, 0.3448], ["H", 0.6667, 0.1667, 0.3448], ["H", 0.8333, 0.5, 0.3448], ["H", 0.0, 0.8333, 0.3448], ["H", 0.0, 0.3333, 0.3448], ["Si", 0.9958, 0.5013, 0.0008], ["Si", 0.163, 0.8358, 1.0], ["Si", 0.001, 0.0049, 0.9984], ["Si", 0.1634, 0.332, 0.9998], ["Si", 0.3294, 0.6664, 0.0005], ["Si", 0.3346, 0.1691, 0.0019], ["Si", 0.5043, 0.5011, 0.9986], ["Si", 0.6632, 0.8324, 0.0008], ["Si", 0.4912, 0.9939, 0.9985], ["Si", 0.6653, 0.3342, 0.0006], ["Si", 0.8321, 0.6737, 0.0003], ["Si", 0.8248, 0.1591, 0.9982], ["C", 0.1637, 0.6675, 0.014], ["C", 0.3303, 0.9997, 0.0141], ["C", 0.1659, 0.1684, 0.0138], ["C", 0.3332, 0.4993, 0.0121], ["C", 0.4963, 0.8318, 0.0139], ["C", 0.5009, 0.3357, 0.0144], ["C", 0.6644, 0.667, 0.0141], ["C", 0.8322, 0.9991, 0.0135], ["C", 0.6614, 0.164, 0.0126], ["C", 0.831, 0.5034, 0.0136], ["C", 0.9987, 0.8373, 0.0136], ["C", 0.9949, 0.3312, 0.0125], ["Si", 0.1662, 0.6671, 0.0555], ["Si", 0.3329, 0.9995, 0.0555], ["Si", 0.166, 0.1667, 0.0555], ["Si", 0.3337, 0.4997, 0.0549], ["Si", 0.4992, 0.8332, 0.0555], ["Si", 0.5005, 0.3341, 0.0557], ["Si", 0.6661, 0.6663, 0.0556], ["Si", 0.8334, 0.9999, 0.0551], ["Si", 0.6654, 0.1656, 0.0549], ["Si", 0.833, 0.5009, 0.0555], ["Si", 0.9997, 0.8344, 0.0553], ["Si", 0.9987, 0.3323, 0.055], ["C", 0.1667, 0.5, 0.0693], ["C", 0.3333, 0.8333, 0.0693], ["C", 0.1667, 1.0, 0.0693], ["C", 0.3333, 0.3333, 0.0693], ["C", 0.5, 0.6667, 0.0693], ["C", 0.5, 0.1667, 0.0693], ["C", 0.6667, 0.5, 0.0693], ["C", 0.8333, 0.8333, 0.0693], ["C", 0.6667, 1.0, 0.0693], ["C", 0.8333, 0.3333, 0.0693], ["C", 0.0, 0.6667, 0.0693], ["C", 0.0, 0.1667, 0.0693], ["Si", 0.1667, 0.5, 0.1111], ["Si", 0.3333, 0.8333, 0.1111], ["Si", 0.1667, 1.0, 0.1111], ["Si", 0.3333, 0.3333, 0.1111], ["Si", 0.5, 0.6667, 0.1111], ["Si", 0.5, 0.1667, 0.1111], ["Si", 0.6667, 0.5, 0.1111], ["Si", 0.8333, 0.8333, 0.1111], ["Si", 0.6667, 1.0, 0.1111], ["Si", 0.8333, 0.3333, 0.1111], ["Si", 0.0, 0.6667, 0.1111], ["Si", 0.0, 0.1667, 0.1111], ["C", 0.1667, 0.6667, 0.125], ["C", 0.3333, 0.0, 0.125], ["C", 0.1667, 0.1667, 0.125], ["C", 0.3333, 0.5, 0.125], ["C", 0.5, 0.8333, 0.125], ["C", 0.5, 0.3333, 0.125], ["C", 0.6667, 0.6667, 0.125], ["C", 0.8333, 0.0, 0.125], ["C", 0.6667, 0.1667, 0.125], ["C", 0.8333, 0.5, 0.125], ["C", 0.0, 0.8333, 0.125], ["C", 0.0, 0.3333, 0.125], ["Si", 0.1667, 0.6667, 0.1666], ["Si", 0.3333, 0.0, 0.1666], ["Si", 0.1667, 0.1667, 0.1666], ["Si", 0.3333, 0.5, 0.1666], ["Si", 0.5, 0.8333, 0.1666], ["Si", 0.5, 0.3333, 0.1666], ["Si", 0.6667, 0.6667, 0.1666], ["Si", 0.8333, 0.0, 0.1666], ["Si", 0.6667, 0.1667, 0.1666], ["Si", 0.8333, 0.5, 0.1666], ["Si", 0.0, 0.8333, 0.1666], ["Si", 0.0, 0.3333, 0.1666], ["C", 1.0, 0.5, 0.1804], ["C", 0.1667, 0.8333, 0.1804], ["C", 0.0, 0.0, 0.1804], ["C", 0.1667, 0.3333, 0.1804], ["C", 0.3333, 0.6667, 0.1804], ["C", 0.3333, 0.1667, 0.1804], ["C", 0.5, 0.5, 0.1804], ["C", 0.6667, 0.8333, 0.1804], ["C", 0.5, 1.0, 0.1804], ["C", 0.6667, 0.3333, 0.1804], ["C", 0.8333, 0.6667, 0.1804], ["C", 0.8333, 0.1667, 0.1804], ["Si", 1.0, 0.5, 0.2222], ["Si", 0.1667, 0.8333, 0.2222], ["Si", 0.0, 0.0, 0.2222], ["Si", 0.1667, 0.3333, 0.2222], ["Si", 0.3333, 0.6667, 0.2222], ["Si", 0.3333, 0.1667, 0.2222], ["Si", 0.5, 0.5, 0.2222], ["Si", 0.6667, 0.8333, 0.2222], ["Si", 0.5, 1.0, 0.2222], ["Si", 0.6667, 0.3333, 0.2222], ["Si", 0.8333, 0.6667, 0.2222], ["Si", 0.8333, 0.1667, 0.2222], ["C", 0.1667, 0.6667, 0.2361], ["C", 0.3333, 0.0, 0.2361], ["C", 0.1667, 0.1667, 0.2361], ["C", 0.3333, 0.5, 0.2361], ["C", 0.5, 0.8333, 0.2361], ["C", 0.5, 0.3333, 0.2361], ["C", 0.6667, 0.6667, 0.2361], ["C", 0.8333, 0.0, 0.2361], ["C", 0.6667, 0.1667, 0.2361], ["C", 0.8333, 0.5, 0.2361], ["C", 0.0, 0.8333, 0.2361], ["C", 0.0, 0.3333, 0.2361], ["H", 0.1667, 0.6667, 0.2597], ["H", 0.3333, 0.0, 0.2597], ["H", 0.1667, 0.1667, 0.2597], ["H", 0.3333, 0.5, 0.2597], ["H", 0.5, 0.8333, 0.2597], ["H", 0.5, 0.3333, 0.2597], ["H", 0.6667, 0.6667, 0.2597], ["H", 0.8333, 0.0, 0.2597], ["H", 0.6667, 0.1667, 0.2597], ["H", 0.8333, 0.5, 0.2597], ["H", 0.0, 0.8333, 0.2597], ["H", 0.0, 0.3333, 0.2597], ["O", 0.8322, 0.7049, 0.6399], ["Sn", 0.005, 0.8938, 0.6698], ["O", 0.3369, 0.1776, 0.9662], ["O", 0.5248, 0.3877, 0.8193], ["O", 0.8069, 0.1387, 0.9623], ["O", 0.8212, 0.5253, 0.8105], ["Al", 0.4861, 0.8093, 0.663], ["O", 0.345, 0.618, 0.9106], ["O", 0.3146, 0.1477, 0.7887], ["O", 0.0102, 0.0258, 0.9622], ["Al", 0.2245, 0.0106, 0.8932], ["Sn", 0.6184, 0.8092, 0.7692], ["O", 0.3128, 0.6588, 0.9639], ["O", 0.6144, 0.8474, 0.8522], ["O", 0.78, 0.9475, 0.7973], ["Al", 0.2029, 0.2096, 0.7684], ["Al", 0.5862, 0.3587, 0.6784], ["O", 0.5119, 0.9793, 0.6408], ["Al", 0.7918, 0.3783, 0.9339], ["O", 0.7809, 0.6622, 0.8623], ["Sn", 0.568, 0.0948, 0.882], ["O", 0.5053, 0.6444, 0.6819], ["O", 0.0446, 0.1425, 0.791], ["O", 0.3481, 0.6553, 0.6393], ["O", 0.8773, 0.9334, 0.8593], ["O", 0.3297, 0.7698, 0.6882], ["O", 0.2193, 0.3364, 0.6408], ["O", 0.1327, 0.081, 0.6894], ["O", 0.2424, 0.4613, 0.6901], ["O", 0.0517, 0.5116, 0.8025], ["Sn", 0.9846, 0.8258, 0.8502], ["O", 0.2776, 0.3415, 0.8447], ["O", 0.3342, 0.1559, 0.64], ["O", 0.865, 0.6099, 0.7578], ["O", 0.8055, 0.8328, 0.751], ["O", 0.9457, 0.1033, 0.9134], ["O", 0.6548, 0.8211, 0.9649], ["Sn", 0.3417, 0.1972, 0.8325], ["O", 0.5154, 0.5717, 0.8613], ["Al", 0.9387, 0.9464, 0.7794], ["Al", 0.6914, 0.7595, 0.8726], ["O", 0.1018, 0.0178, 0.7534], ["O", 0.218, 0.3209, 0.7363], ["O", 0.4687, 0.9718, 0.963], ["Al", 0.4564, 0.8694, 0.7204], ["O", 0.9379, 0.2895, 0.753], ["Sn", 0.1459, 0.4943, 0.9368], ["O", 0.2563, 0.1612, 0.9151], ["O", 0.8064, 0.814, 0.6894], ["O", 0.4121, 0.3463, 0.6854], ["Sn", 0.6832, 0.1346, 0.6689], ["Sn", 0.7897, 0.0348, 0.8369], ["O", 0.7563, 0.3738, 0.8651], ["Al", 0.6775, 0.6077, 0.9349], ["Sn", 0.0046, 0.7245, 0.9342], ["Sn", 0.9312, 0.4598, 0.8403], ["O", 0.0543, 0.3973, 0.8644], ["O", 0.5536, 0.4558, 0.9088], ["Al", 0.4494, 0.8156, 0.8353], ["O", 0.6672, 0.3437, 0.9642], ["Al", 0.36, 0.5066, 0.6577], ["O", 0.4575, 0.7066, 0.7375], ["O", 0.6423, 0.2838, 0.7654], ["Al", 0.2527, 0.2104, 0.6658], ["Sn", 0.4697, 0.2787, 0.9342], ["O", 0.1572, 0.8404, 0.9639], ["Al", 0.9576, 0.2571, 0.8924], ["Sn", 0.1197, 0.6593, 0.677], ["Sn", 0.7608, 0.967, 0.9343], ["Sn", 0.0536, 0.3436, 0.7134], ["Sn", 0.2449, 0.9559, 0.7615], ["O", 0.1903, 0.0178, 0.8542], ["O", 0.5901, 0.944, 0.6907], ["O", 0.4842, 0.9913, 0.8436], ["O", 0.5186, 0.5173, 0.6384], ["O", 0.3611, 0.9696, 0.9023], ["O", 0.8332, 0.6968, 0.9637], ["O", 0.6214, 0.2351, 0.9162], ["O", 0.8452, 0.1974, 0.7021], ["O", 0.0163, 0.753, 0.6984], ["O", 0.024, 0.5144, 0.6439], ["Al", 0.1121, 0.1738, 0.9356], ["O", 0.7806, 0.1378, 0.8746], ["O", 0.9737, 0.8357, 0.8045], ["O", 0.9885, 0.5052, 0.9643], ["O", 0.467, 0.2235, 0.8681], ["O", 0.8343, 0.1685, 0.6409], ["O", 0.5869, 0.5154, 0.7385], ["O", 0.8168, 0.551, 0.9215], ["O", 0.6478, 0.3086, 0.6442], ["O", 0.6435, 0.8127, 0.6405], ["O", 0.1415, 0.821, 0.6436], ["O", 0.1551, 0.6788, 0.9194], ["Sn", 0.0381, 0.3282, 0.7922], ["O", 0.2616, 0.399, 0.7885], ["Sn", 0.421, 0.5396, 0.816], ["O", 0.0304, 0.5124, 0.7087], ["Sn", 0.6702, 0.4744, 0.7794], ["O", 0.8676, 0.2365, 0.8199], ["O", 0.7021, 0.542, 0.686], ["O", 0.6007, 0.6214, 0.791], ["O", 0.0487, 0.6855, 0.84], ["O", 0.3205, 0.6286, 0.8433], ["Sn", 0.3781, 0.8225, 0.9303], ["Al", 0.9971, 0.6708, 0.7954], ["Al", 0.6768, 0.6767, 0.6627], ["O", 0.5827, 0.9389, 0.9115], ["O", 0.9339, 0.3638, 0.9186], ["O", 0.0077, 0.0183, 0.6379], ["O", 0.6141, 0.9839, 0.7484], ["O", 0.1573, 0.3401, 0.9081], ["O", 0.5305, 0.5015, 0.9623], ["Sn", 0.6214, 0.4496, 0.8644], ["O", 0.6209, 0.2338, 0.6994], ["O", 0.1567, 0.3288, 0.9625], ["Sn", 0.4131, 0.5066, 0.7189], ["O", 0.0488, 0.8591, 0.8992], ["Sn", 0.8109, 0.6797, 0.7215], ["Sn", 0.719, 0.1968, 0.7383], ["Sn", 0.2817, 0.4846, 0.8756], ["O", 0.4627, 0.7577, 0.7996], ["O", 0.1719, 0.774, 0.7801], ["O", 0.3733, 0.971, 0.731], ["O", 0.7147, 0.7663, 0.9124]]}, "definitions": "The barrier for holes is the channel's valence edge less the insulator's, and that for electrons is the insulator's conduction edge less the channel's. By our own rule, the glass's valence edge passes over one filled level for every 20 anions, which in oxides usually puts it 0.2 to 0.7 eV under the highest, and with nitrogen can put it further. Its conduction edge passes over up to as many empty levels that are spread over fewer than ten atoms.", "run_times": ["r²SCAN and HSE06 on the channel's crystal (8 atoms): 8 s on 16 vCPUs (Intel Xeon).", "melt, quench and vibrations of the glass with PET-MAD, 6 runs (112 atoms): 1,920 to 2,768 s each on 4 vCPUs (AMD EPYC).", "r²SCAN relaxation of the glass in the DFT code, 6 runs (112 atoms): 139 to 294 s each on 16 vCPUs (AMD EPYC, Intel Xeon).", "levels of the glass in the DFT code, once with HSE06 and twice with dielectric-dependent PBE0, 6 runs (112 atoms): 239 to 422 s each on 16 vCPUs (AMD EPYC, Intel Xeon).", "melt and quench of the insulator on the channel with PET-MAD, 10 runs (292 atoms): 765 to 1,965 s each on 16 vCPUs (AMD EPYC, Intel Xeon).", "r²SCAN relaxation of the stack in the DFT code, 10 runs (388 atoms): 215 to 1,196 s each on 16 vCPUs (AMD EPYC, Intel Xeon)."]}